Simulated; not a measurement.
{"formula": "CH6F6N3P", "space_group": "R-3m", "property": "band gap", "method": {"name": "HSE06, without phonons or spin–orbit coupling, but for the values that name the coupling", "program": "dft", "known_error": "In our tests on crystals of molecules or rare-gas atoms, HSE06's gap was 2 to 4.6 eV narrower than our G₀W₀'s and 3.8 narrower than one measured band gap, though 0.3 above one edge of absorption."}, "notes": ["Coordinates of k are in the reciprocal axes of the conventional cell."], "structure": {"cell": {"a": 8.157, "c": 15.672}, "sites": [["C", "6c", 0, 0, 0.2473], ["H", "36i", 0.0248, 0.2613, 0.7519], ["P", "3a", 0, 0, 0], ["P", "3b", 0, 0, 0.5], ["N", "18h", 0.094, 0.906, 0.7528], ["F", "18h", 0.0934, 0.9066, 0.4404], ["F", "18h", 0.0936, 0.9064, 0.0596]], "relaxed_in": "r²SCAN+rVV10", "starting_structure": "a measured one from the Crystallography Open Database"}, "values": {"band_gap_eV": 7.09, "gap_type": "indirect", "valence_top_at": "zone-boundary point k = (0, 0.5, 1)", "conduction_bottom_at": "Γ", "least_direct_gap_eV": 7.14, "least_direct_gap_at": "Γ", "band_gap_with_spin_orbit_eV": 7.09}, "ground_state": {"method": "r²SCAN+rVV10", "program": "dft", "energy_above_hull_meV_per_atom": 0, "band_gap_eV": 5.95, "magnetic_order": "none"}, "notes_on_the_results": {"notes": ["Spin–orbit coupling doesn't change the gap in r²SCAN on this structure, and so is taken not to change HSE06's.", "The remaining notes are on the crystal's structure and ground state.", "Its volume ends 11% smaller and its cell's c ends 8% shorter than in the measured structure from which it began. The calculation leaves out thermal and zero-point expansion."]}, "run_times": {"this_property": ["HSE06 single point with band energies (34 atoms, 3×3×3 k-mesh, bands at 3 k-points): 22 s on 16 vCPUs (AMD EPYC).", "r²SCAN single point (34 atoms, 50 k-points): 11 s on 4 vCPUs (AMD EPYC).", "r²SCAN single point (34 atoms, 175 k-points): 7 s on 16 vCPUs (AMD EPYC).", "r²SCAN single point with band energies, 2 runs (34 atoms, 50 k-points): 7 s (bands at 17 k-points) and 10 s (bands at 43 k-points) on 16 vCPUs (AMD EPYC).", "r²SCAN+SOC single point with band energies (34 atoms, 50 k-points, with a search for the band edges over many further k-points): 13 s on 16 vCPUs (AMD EPYC).", "Together these used 16 vCPU-minutes.", "Of these, the runs added for a study of the band edges with spin–orbit coupling (methods run: r²SCAN, r²SCAN+SOC) used 11 vCPU-minutes.", "A calculation may also rest on runs that weren't added for it."]}}